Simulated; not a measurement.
{"material": "amorphous Y₀.₈La₀.₂O₁.₅ on 4H-SiC", "family": "amorphous insulators on GaN and silicon carbide", "design": {"channel": "4H-SiC", "host": "Y", "guest": "La", "share": 0.2, "nitrogen": 0}, "what": "one periodic stack of partly crystallised Y₀.₈La₀.₂O₁.₅ and 4H-SiC(0001), with two interfaces", "formula": "La7Y29C120H24O66Si120", "method": "Quenched from the melt with the learned potential PET-MAD, and partly relaxed in r²SCAN with the channel's inner planes held. The barriers use this stack's line-up, HSE06 edges for the channel, and dielectric-dependent PBE0 edges for the vibrating glass. The channel is two mirrored halves, whose backs are capped with hydrogen and face each other across a gap.", "check_against_measurements": {"summary": "Barriers for holes were compared with 18 photoemission values from three groups, mostly of simple oxides on GaN. A change of insulator within one group's values was 0.63 eV off, against 1.03 eV for predicting no change, but among the metal oxides alone it was hardly better than predicting no change. Barriers for electrons failed the same check (1.6 eV off, no better than no change), and oxynitrides, the interface's own dipole and the other properties are unchecked.", "properties": {"barrier for holes": {"bar": "missed, with an error in a change of 0.63 eV, where 0.5 was allowed and predicting no change gives 1.03", "least_change_taken_as_resolved": "0.65 eV"}}, "failed": {"barrier for electrons": "an error in a change of 1.63 eV, against a bar of 0.50 and 1.60 for predicting no change"}}, "known_limit": "Against 12 measured cases on GaN and SiC, ten of this method's conduction edges were within about 0.8 eV, as often high as low. MgO's was about 3 eV too low, and that of an oxide of Al and Ti 1.5 eV too high. So a change in the barrier for electrons between insulators was no better than predicting none.", "caveats": ["By our own rule, a cell is partly crystallised if its cations' strongest Bragg peak is over half a perfect crystal's. Glassy ones have 0.15 to 0.4 of it, and some lie between.", "The hybrid's gaps of these glasses can miss those of real films by about 2 eV either way. Silica's is 9.9 eV against a measured 8.9 (Afanas'ev and Stesmans, 2000), and MgO's barriers on GaN are 2.3 eV for holes and 0.1 for electrons, against a measured 1.2 and 2.8 (Supardan and colleagues, 2019)."], "caution": "Some of these results are doubtful; see the notes after them.", "quench_ps": 13.8, "partly_crystallised": true, "strongest_bragg_peak_of_the_cations": 0.685, "barriers_ev": {"electrons": -0.026, "holes": 2.311}, "r2scan_gap_at_one_k_point_ev": 1.234, "largest_force_left_ev_angstrom": 0.546, "structure_from_learned_potential": {"lattice_angstrom": [[9.228, 5.328, 0.0], [-9.228, 5.328, 0.0], [0.0, 0.0, 45.292]], "sites_fractional": [["Si", 0.0027, 0.5095, 0.604], ["Si", 0.1689, 0.8406, 0.6058], ["Si", 0.9971, 0.9954, 0.6027], ["Si", 0.1676, 0.3414, 0.6047], ["Si", 0.3328, 0.6745, 0.6063], ["Si", 0.3288, 0.1719, 0.6053], ["Si", 0.4971, 0.5025, 0.6053], ["Si", 0.6682, 0.835, 0.6064], ["Si", 0.5036, 0.0047, 0.6074], ["Si", 0.6709, 0.3332, 0.6048], ["Si", 0.8307, 0.6622, 0.6043], ["Si", 0.8374, 0.166, 0.6058], ["C", 0.1696, 0.6745, 0.591], ["C", 0.3364, 0.0065, 0.5923], ["C", 0.163, 0.17, 0.5909], ["C", 0.3333, 0.5062, 0.5913], ["C", 0.5018, 0.8373, 0.5926], ["C", 0.501, 0.3357, 0.5922], ["C", 0.6656, 0.6677, 0.5916], ["C", 0.8326, 0.9997, 0.5908], ["C", 0.6698, 0.1663, 0.5918], ["C", 0.833, 0.4997, 0.59], ["C", 0.9992, 0.8303, 0.5906], ["C", 1.0, 0.3376, 0.5916], ["Si", 0.1675, 0.6684, 0.5495], ["Si", 0.3342, 0.0011, 0.5501], ["Si", 0.1661, 0.1675, 0.5493], ["Si", 0.3334, 0.5015, 0.5496], ["Si", 0.5002, 0.8341, 0.5503], ["Si", 0.5002, 0.3337, 0.5499], ["Si", 0.6663, 0.6669, 0.5497], ["Si", 0.8326, 0.9999, 0.5493], ["Si", 0.6669, 0.1661, 0.5499], ["Si", 0.8332, 0.4998, 0.549], ["Si", 0.9999, 0.8322, 0.5492], ["Si", 0.9997, 0.3338, 0.5497], ["C", 0.1667, 0.5, 0.5357], ["C", 0.3333, 0.8333, 0.5357], ["C", 0.1667, 1.0, 0.5357], ["C", 0.3333, 0.3333, 0.5357], ["C", 0.5, 0.6667, 0.5357], ["C", 0.5, 0.1667, 0.5357], ["C", 0.6667, 0.5, 0.5357], ["C", 0.8333, 0.8333, 0.5357], ["C", 0.6667, 1.0, 0.5357], ["C", 0.8333, 0.3333, 0.5357], ["C", 0.0, 0.6667, 0.5357], ["C", 0.0, 0.1667, 0.5357], ["Si", 0.1667, 0.5, 0.4939], ["Si", 0.3333, 0.8333, 0.4939], ["Si", 0.1667, 1.0, 0.4939], ["Si", 0.3333, 0.3333, 0.4939], ["Si", 0.5, 0.6667, 0.4939], ["Si", 0.5, 0.1667, 0.4939], ["Si", 0.6667, 0.5, 0.4939], ["Si", 0.8333, 0.8333, 0.4939], ["Si", 0.6667, 1.0, 0.4939], ["Si", 0.8333, 0.3333, 0.4939], ["Si", 0.0, 0.6667, 0.4939], ["Si", 0.0, 0.1667, 0.4939], ["C", 0.1667, 0.6667, 0.4799], ["C", 0.3333, 0.0, 0.4799], ["C", 0.1667, 0.1667, 0.4799], ["C", 0.3333, 0.5, 0.4799], ["C", 0.5, 0.8333, 0.4799], ["C", 0.5, 0.3333, 0.4799], ["C", 0.6667, 0.6667, 0.4799], ["C", 0.8333, 0.0, 0.4799], ["C", 0.6667, 0.1667, 0.4799], ["C", 0.8333, 0.5, 0.4799], ["C", 0.0, 0.8333, 0.4799], ["C", 0.0, 0.3333, 0.4799], ["Si", 0.1667, 0.6667, 0.4383], ["Si", 0.3333, 0.0, 0.4383], ["Si", 0.1667, 0.1667, 0.4383], ["Si", 0.3333, 0.5, 0.4383], ["Si", 0.5, 0.8333, 0.4383], ["Si", 0.5, 0.3333, 0.4383], ["Si", 0.6667, 0.6667, 0.4383], ["Si", 0.8333, 0.0, 0.4383], ["Si", 0.6667, 0.1667, 0.4383], ["Si", 0.8333, 0.5, 0.4383], ["Si", 0.0, 0.8333, 0.4383], ["Si", 0.0, 0.3333, 0.4383], ["C", 1.0, 0.5, 0.4245], ["C", 0.1667, 0.8333, 0.4245], ["C", 0.0, 0.0, 0.4245], ["C", 0.1667, 0.3333, 0.4245], ["C", 0.3333, 0.6667, 0.4245], ["C", 0.3333, 0.1667, 0.4245], ["C", 0.5, 0.5, 0.4245], ["C", 0.6667, 0.8333, 0.4245], ["C", 0.5, 1.0, 0.4245], ["C", 0.6667, 0.3333, 0.4245], ["C", 0.8333, 0.6667, 0.4245], ["C", 0.8333, 0.1667, 0.4245], ["Si", 1.0, 0.5, 0.3827], ["Si", 0.1667, 0.8333, 0.3827], ["Si", 0.0, 0.0, 0.3827], ["Si", 0.1667, 0.3333, 0.3827], ["Si", 0.3333, 0.6667, 0.3827], ["Si", 0.3333, 0.1667, 0.3827], ["Si", 0.5, 0.5, 0.3827], ["Si", 0.6667, 0.8333, 0.3827], ["Si", 0.5, 1.0, 0.3827], ["Si", 0.6667, 0.3333, 0.3827], ["Si", 0.8333, 0.6667, 0.3827], ["Si", 0.8333, 0.1667, 0.3827], ["C", 0.1667, 0.6667, 0.3688], ["C", 0.3333, 0.0, 0.3688], ["C", 0.1667, 0.1667, 0.3688], ["C", 0.3333, 0.5, 0.3688], ["C", 0.5, 0.8333, 0.3688], ["C", 0.5, 0.3333, 0.3688], ["C", 0.6667, 0.6667, 0.3688], ["C", 0.8333, 0.0, 0.3688], ["C", 0.6667, 0.1667, 0.3688], ["C", 0.8333, 0.5, 0.3688], ["C", 0.0, 0.8333, 0.3688], ["C", 0.0, 0.3333, 0.3688], ["H", 0.1667, 0.6667, 0.3451], ["H", 0.3333, 0.0, 0.3451], ["H", 0.1667, 0.1667, 0.3451], ["H", 0.3333, 0.5, 0.3451], ["H", 0.5, 0.8333, 0.3451], ["H", 0.5, 0.3333, 0.3451], ["H", 0.6667, 0.6667, 0.3451], ["H", 0.8333, 0.0, 0.3451], ["H", 0.6667, 0.1667, 0.3451], ["H", 0.8333, 0.5, 0.3451], ["H", 0.0, 0.8333, 0.3451], ["H", 0.0, 0.3333, 0.3451], ["Si", 0.0048, 0.506, 0.9989], ["Si", 0.1765, 0.8398, 0.0002], ["Si", 0.0006, 0.9974, 0.9994], ["Si", 0.1687, 0.3395, 0.9995], ["Si", 0.3359, 0.6693, 0.0046], ["Si", 0.3319, 0.1712, 0.9995], ["Si", 0.4993, 0.5038, 0.9997], ["Si", 0.6686, 0.8317, 0.9988], ["Si", 0.5066, 0.0031, 0.9997], ["Si", 0.6671, 0.336, 0.9982], ["Si", 0.8344, 0.6685, 0.9994], ["Si", 0.8363, 0.1685, 0.9982], ["C", 0.1688, 0.6696, 0.0145], ["C", 0.3398, 0.0065, 0.0138], ["C", 0.1651, 0.1695, 0.0136], ["C", 0.3339, 0.5017, 0.015], ["C", 0.5033, 0.8355, 0.0142], ["C", 0.5011, 0.3365, 0.0133], ["C", 0.6682, 0.6675, 0.0141], ["C", 0.8344, 0.0009, 0.0131], ["C", 0.6709, 0.1707, 0.0132], ["C", 0.8355, 0.5015, 0.013], ["C", 0.0042, 0.8335, 0.0138], ["C", 0.001, 0.337, 0.0131], ["Si", 0.1665, 0.6669, 0.0562], ["Si", 0.3348, 0.0017, 0.0553], ["Si", 0.1661, 0.1669, 0.0552], ["Si", 0.3333, 0.4998, 0.0563], ["Si", 0.5009, 0.8339, 0.0559], ["Si", 0.5006, 0.3339, 0.055], ["Si", 0.6672, 0.6669, 0.0553], ["Si", 0.8336, 0.0003, 0.0549], ["Si", 0.6677, 0.1679, 0.055], ["Si", 0.8334, 0.4999, 0.0549], ["Si", 0.0006, 0.8334, 0.0553], ["Si", 0.9995, 0.3335, 0.055], ["C", 0.1667, 0.5, 0.0694], ["C", 0.3333, 0.8333, 0.0694], ["C", 0.1667, 1.0, 0.0694], ["C", 0.3333, 0.3333, 0.0694], ["C", 0.5, 0.6667, 0.0694], ["C", 0.5, 0.1667, 0.0694], ["C", 0.6667, 0.5, 0.0694], ["C", 0.8333, 0.8333, 0.0694], ["C", 0.6667, 1.0, 0.0694], ["C", 0.8333, 0.3333, 0.0694], ["C", 0.0, 0.6667, 0.0694], ["C", 0.0, 0.1667, 0.0694], ["Si", 0.1667, 0.5, 0.1112], ["Si", 0.3333, 0.8333, 0.1112], ["Si", 0.1667, 1.0, 0.1112], ["Si", 0.3333, 0.3333, 0.1112], ["Si", 0.5, 0.6667, 0.1112], ["Si", 0.5, 0.1667, 0.1112], ["Si", 0.6667, 0.5, 0.1112], ["Si", 0.8333, 0.8333, 0.1112], ["Si", 0.6667, 1.0, 0.1112], ["Si", 0.8333, 0.3333, 0.1112], ["Si", 0.0, 0.6667, 0.1112], ["Si", 0.0, 0.1667, 0.1112], ["C", 0.1667, 0.6667, 0.1251], ["C", 0.3333, 0.0, 0.1251], ["C", 0.1667, 0.1667, 0.1251], ["C", 0.3333, 0.5, 0.1251], ["C", 0.5, 0.8333, 0.1251], ["C", 0.5, 0.3333, 0.1251], ["C", 0.6667, 0.6667, 0.1251], ["C", 0.8333, 0.0, 0.1251], ["C", 0.6667, 0.1667, 0.1251], ["C", 0.8333, 0.5, 0.1251], ["C", 0.0, 0.8333, 0.1251], ["C", 0.0, 0.3333, 0.1251], ["Si", 0.1667, 0.6667, 0.1668], ["Si", 0.3333, 0.0, 0.1668], ["Si", 0.1667, 0.1667, 0.1668], ["Si", 0.3333, 0.5, 0.1668], ["Si", 0.5, 0.8333, 0.1668], ["Si", 0.5, 0.3333, 0.1668], ["Si", 0.6667, 0.6667, 0.1668], ["Si", 0.8333, 0.0, 0.1668], ["Si", 0.6667, 0.1667, 0.1668], ["Si", 0.8333, 0.5, 0.1668], ["Si", 0.0, 0.8333, 0.1668], ["Si", 0.0, 0.3333, 0.1668], ["C", 1.0, 0.5, 0.1806], ["C", 0.1667, 0.8333, 0.1806], ["C", 0.0, 0.0, 0.1806], ["C", 0.1667, 0.3333, 0.1806], ["C", 0.3333, 0.6667, 0.1806], ["C", 0.3333, 0.1667, 0.1806], ["C", 0.5, 0.5, 0.1806], ["C", 0.6667, 0.8333, 0.1806], ["C", 0.5, 1.0, 0.1806], ["C", 0.6667, 0.3333, 0.1806], ["C", 0.8333, 0.6667, 0.1806], ["C", 0.8333, 0.1667, 0.1806], ["Si", 1.0, 0.5, 0.2224], ["Si", 0.1667, 0.8333, 0.2224], ["Si", 0.0, 0.0, 0.2224], ["Si", 0.1667, 0.3333, 0.2224], ["Si", 0.3333, 0.6667, 0.2224], ["Si", 0.3333, 0.1667, 0.2224], ["Si", 0.5, 0.5, 0.2224], ["Si", 0.6667, 0.8333, 0.2224], ["Si", 0.5, 1.0, 0.2224], ["Si", 0.6667, 0.3333, 0.2224], ["Si", 0.8333, 0.6667, 0.2224], ["Si", 0.8333, 0.1667, 0.2224], ["C", 0.1667, 0.6667, 0.2363], ["C", 0.3333, 0.0, 0.2363], ["C", 0.1667, 0.1667, 0.2363], ["C", 0.3333, 0.5, 0.2363], ["C", 0.5, 0.8333, 0.2363], ["C", 0.5, 0.3333, 0.2363], ["C", 0.6667, 0.6667, 0.2363], ["C", 0.8333, 0.0, 0.2363], ["C", 0.6667, 0.1667, 0.2363], ["C", 0.8333, 0.5, 0.2363], ["C", 0.0, 0.8333, 0.2363], ["C", 0.0, 0.3333, 0.2363], ["H", 0.1667, 0.6667, 0.2599], ["H", 0.3333, 0.0, 0.2599], ["H", 0.1667, 0.1667, 0.2599], ["H", 0.3333, 0.5, 0.2599], ["H", 0.5, 0.8333, 0.2599], ["H", 0.5, 0.3333, 0.2599], ["H", 0.6667, 0.6667, 0.2599], ["H", 0.8333, 0.0, 0.2599], ["H", 0.6667, 0.1667, 0.2599], ["H", 0.8333, 0.5, 0.2599], ["H", 0.0, 0.8333, 0.2599], ["H", 0.0, 0.3333, 0.2599], ["O", 0.4181, 0.8929, 0.7934], ["Y", 0.6696, 0.2767, 0.7302], ["Y", 0.6826, 0.9771, 0.9305], ["O", 0.498, 0.6574, 0.7844], ["Y", 0.1144, 0.6973, 0.6766], ["La", 0.1014, 0.1597, 0.9306], ["O", 0.0006, 0.9848, 0.9638], ["La", 0.3573, 0.2788, 0.7384], ["O", 0.1985, 0.8406, 0.9648], ["O", 0.8615, 0.5929, 0.7954], ["O", 0.8893, 0.0087, 0.6948], ["Y", 0.3302, 0.5284, 0.6713], ["O", 0.84, 0.1716, 0.9619], ["O", 0.6757, 0.1687, 0.9069], ["O", 0.922, 0.0307, 0.8084], ["O", 0.8507, 0.1618, 0.6423], ["O", 0.1233, 0.2271, 0.852], ["O", 0.1825, 0.9672, 0.9075], ["O", 0.3515, 0.4917, 0.7206], ["O", 0.6863, 0.3337, 0.6408], ["Y", 0.1113, 0.4384, 0.7391], ["O", 0.4852, 0.5106, 0.9646], ["O", 0.7281, 0.744, 0.8251], ["Y", 0.6703, 0.1744, 0.8588], ["O", 0.0188, 0.8477, 0.8488], ["O", 0.1719, 0.3536, 0.6415], ["O", 0.1062, 0.4189, 0.8004], ["Y", 0.0277, 0.7528, 0.934], ["O", 0.3292, 0.5028, 0.8901], ["La", 0.3915, 0.3104, 0.865], ["O", 0.6102, 0.4209, 0.8401], ["O", 0.6582, 0.6533, 0.8907], ["La", 0.6746, 0.9274, 0.8006], ["O", 0.6758, 0.1875, 0.8062], ["O", 0.8312, 0.6664, 0.9635], ["O", 0.8194, 0.6449, 0.6403], ["O", 0.6439, 0.654, 0.6926], ["O", 0.8889, 0.4061, 0.7524], ["Y", 0.2985, 0.6508, 0.7983], ["Y", 0.3785, 0.8816, 0.7416], ["Y", 0.6302, 0.4605, 0.6706], ["O", 0.8227, 0.7949, 0.7568], ["O", 0.3062, 0.1768, 0.641], ["Y", 0.8511, 0.3547, 0.931], ["O", 0.6249, 0.4764, 0.7504], ["O", 0.1423, 0.6678, 0.9039], ["O", 0.1757, 0.3582, 0.9638], ["O", 0.048, 0.3643, 0.9106], ["O", 0.5228, 0.0019, 0.9642], ["O", 0.3802, 0.3014, 0.7971], ["Y", 0.877, 0.3477, 0.6692], ["O", 0.1745, 0.8558, 0.642], ["O", 0.3258, 0.6809, 0.6427], ["Y", 0.229, 0.5529, 0.9321], ["O", 0.1439, 0.0068, 0.7767], ["Y", 0.9534, 0.835, 0.8016], ["Y", 0.0144, 0.9906, 0.7339], ["O", 0.2911, 0.6656, 0.8461], ["Y", 0.8823, 0.3969, 0.8018], ["Y", 0.8474, 0.8074, 0.6715], ["O", 0.6794, 0.8407, 0.6425], ["La", 0.8129, 0.6014, 0.8635], ["Y", 0.0858, 0.1535, 0.6666], ["La", 0.2458, 0.8536, 0.8706], ["Y", 0.5753, 0.6743, 0.7357], ["O", 0.8882, 0.387, 0.8514], ["Y", 0.8672, 0.6118, 0.7406], ["O", 0.6611, 0.8258, 0.9636], ["O", 0.4296, 0.0975, 0.8511], ["Y", 0.4385, 0.1117, 0.8005], ["O", 0.9918, 0.7841, 0.7065], ["O", 0.8835, 0.021, 0.9046], ["O", 0.1036, 0.4787, 0.6921], ["O", 0.9905, 0.9765, 0.6386], ["O", 0.5117, 0.0126, 0.6439], ["O", 0.8375, 0.5412, 0.9112], ["O", 0.5625, 0.8666, 0.7251], ["Y", 0.6096, 0.5311, 0.7991], ["O", 0.4715, 0.8465, 0.9033], ["Y", 0.9163, 0.9969, 0.8594], ["Y", 0.6562, 0.9715, 0.6785], ["O", 0.7267, 0.1736, 0.6984], ["Y", 0.1359, 0.2182, 0.7994], ["Y", 0.6351, 0.5228, 0.9322], ["Y", 0.117, 0.4342, 0.8651], ["O", 0.4635, 0.1193, 0.7518], ["O", 0.022, 0.5234, 0.9626], ["O", 0.2073, 0.6615, 0.755], ["O", 0.1043, 0.2296, 0.7503], ["O", 0.4838, 0.3159, 0.9074], ["O", 0.5008, 0.2708, 0.6981], ["La", 0.427, 0.0955, 0.9311], ["O", 0.0074, 0.5289, 0.6396], ["O", 0.4832, 0.499, 0.6415], ["O", 0.1987, 0.1087, 0.7015], ["O", 0.3194, 0.172, 0.9639], ["Y", 0.3638, 0.0632, 0.6725], ["O", 0.8119, 0.4778, 0.699], ["Y", 0.5042, 0.7166, 0.8735], ["O", 0.3101, 0.8672, 0.6969], ["O", 0.666, 0.3397, 0.9619], ["O", 0.6902, 0.977, 0.8503]]}, "structure_after_r2scan": {"lattice_angstrom": [[9.228, 5.328, 0.0], [-9.228, 5.328, 0.0], [0.0, 0.0, 45.292]], "sites_fractional": [["Si", 0.9991, 0.5024, 0.604], ["Si", 0.1645, 0.8351, 0.6054], ["Si", 0.9957, 0.9926, 0.6041], ["Si", 0.1653, 0.3334, 0.605], ["Si", 0.3299, 0.6686, 0.6064], ["Si", 0.3332, 0.1709, 0.6049], ["Si", 0.4944, 0.4996, 0.6043], ["Si", 0.6645, 0.8321, 0.6061], ["Si", 0.4984, 0.9998, 0.6074], ["Si", 0.668, 0.3302, 0.6038], ["Si", 0.8276, 0.6573, 0.6045], ["Si", 0.835, 0.1629, 0.6054], ["C", 0.1663, 0.6693, 0.5914], ["C", 0.333, 0.0016, 0.5922], ["C", 0.163, 0.1648, 0.5915], ["C", 0.3293, 0.501, 0.5912], ["C", 0.4982, 0.8333, 0.5927], ["C", 0.5012, 0.3349, 0.5911], ["C", 0.6639, 0.6655, 0.5916], ["C", 0.8314, 0.9967, 0.5911], ["C", 0.6665, 0.1623, 0.5919], ["C", 0.8317, 0.4965, 0.5899], ["C", 0.9959, 0.8274, 0.5911], ["C", 0.9989, 0.3333, 0.5916], ["Si", 0.167, 0.6675, 0.5496], ["Si", 0.3336, 0.0002, 0.5501], ["Si", 0.166, 0.1663, 0.5496], ["Si", 0.3323, 0.5004, 0.5495], ["Si", 0.4995, 0.8334, 0.5503], ["Si", 0.5005, 0.3338, 0.5494], ["Si", 0.6662, 0.6667, 0.5497], ["Si", 0.8326, 0.9994, 0.5495], ["Si", 0.6664, 0.1653, 0.5498], ["Si", 0.833, 0.4995, 0.5489], ["Si", 0.9992, 0.832, 0.5495], ["Si", 0.9997, 0.3332, 0.5497], ["C", 0.1667, 0.5, 0.5357], ["C", 0.3333, 0.8333, 0.5357], ["C", 0.1667, 1.0, 0.5357], ["C", 0.3333, 0.3333, 0.5357], ["C", 0.5, 0.6667, 0.5357], ["C", 0.5, 0.1667, 0.5357], ["C", 0.6667, 0.5, 0.5357], ["C", 0.8333, 0.8333, 0.5357], ["C", 0.6667, 1.0, 0.5357], ["C", 0.8333, 0.3333, 0.5357], ["C", 0.0, 0.6667, 0.5357], ["C", 0.0, 0.1667, 0.5357], ["Si", 0.1667, 0.5, 0.4939], ["Si", 0.3333, 0.8333, 0.4939], ["Si", 0.1667, 1.0, 0.4939], ["Si", 0.3333, 0.3333, 0.4939], ["Si", 0.5, 0.6667, 0.4939], ["Si", 0.5, 0.1667, 0.4939], ["Si", 0.6667, 0.5, 0.4939], ["Si", 0.8333, 0.8333, 0.4939], ["Si", 0.6667, 1.0, 0.4939], ["Si", 0.8333, 0.3333, 0.4939], ["Si", 0.0, 0.6667, 0.4939], ["Si", 0.0, 0.1667, 0.4939], ["C", 0.1667, 0.6667, 0.4799], ["C", 0.3333, 0.0, 0.4799], ["C", 0.1667, 0.1667, 0.4799], ["C", 0.3333, 0.5, 0.4799], ["C", 0.5, 0.8333, 0.4799], ["C", 0.5, 0.3333, 0.4799], ["C", 0.6667, 0.6667, 0.4799], ["C", 0.8333, 0.0, 0.4799], ["C", 0.6667, 0.1667, 0.4799], ["C", 0.8333, 0.5, 0.4799], ["C", 0.0, 0.8333, 0.4799], ["C", 0.0, 0.3333, 0.4799], ["Si", 0.1667, 0.6667, 0.4383], ["Si", 0.3333, 0.0, 0.4383], ["Si", 0.1667, 0.1667, 0.4383], ["Si", 0.3333, 0.5, 0.4383], ["Si", 0.5, 0.8333, 0.4383], ["Si", 0.5, 0.3333, 0.4383], ["Si", 0.6667, 0.6667, 0.4383], ["Si", 0.8333, 0.0, 0.4383], ["Si", 0.6667, 0.1667, 0.4383], ["Si", 0.8333, 0.5, 0.4383], ["Si", 0.0, 0.8333, 0.4383], ["Si", 0.0, 0.3333, 0.4383], ["C", 1.0, 0.5, 0.4245], ["C", 0.1667, 0.8333, 0.4245], ["C", 0.0, 0.0, 0.4245], ["C", 0.1667, 0.3333, 0.4245], ["C", 0.3333, 0.6667, 0.4245], ["C", 0.3333, 0.1667, 0.4245], ["C", 0.5, 0.5, 0.4245], ["C", 0.6667, 0.8333, 0.4245], ["C", 0.5, 1.0, 0.4245], ["C", 0.6667, 0.3333, 0.4245], ["C", 0.8333, 0.6667, 0.4245], ["C", 0.8333, 0.1667, 0.4245], ["Si", 1.0, 0.5, 0.3827], ["Si", 0.1667, 0.8333, 0.3827], ["Si", 0.0, 0.0, 0.3827], ["Si", 0.1667, 0.3333, 0.3827], ["Si", 0.3333, 0.6667, 0.3827], ["Si", 0.3333, 0.1667, 0.3827], ["Si", 0.5, 0.5, 0.3827], ["Si", 0.6667, 0.8333, 0.3827], ["Si", 0.5, 1.0, 0.3827], ["Si", 0.6667, 0.3333, 0.3827], ["Si", 0.8333, 0.6667, 0.3827], ["Si", 0.8333, 0.1667, 0.3827], ["C", 0.1667, 0.6667, 0.3688], ["C", 0.3333, 0.0, 0.3688], ["C", 0.1667, 0.1667, 0.3688], ["C", 0.3333, 0.5, 0.3688], ["C", 0.5, 0.8333, 0.3688], ["C", 0.5, 0.3333, 0.3688], ["C", 0.6667, 0.6667, 0.3688], ["C", 0.8333, 0.0, 0.3688], ["C", 0.6667, 0.1667, 0.3688], ["C", 0.8333, 0.5, 0.3688], ["C", 0.0, 0.8333, 0.3688], ["C", 0.0, 0.3333, 0.3688], ["H", 0.1667, 0.6667, 0.3451], ["H", 0.3333, 0.0, 0.3451], ["H", 0.1667, 0.1667, 0.3451], ["H", 0.3333, 0.5, 0.3451], ["H", 0.5, 0.8333, 0.3451], ["H", 0.5, 0.3333, 0.3451], ["H", 0.6667, 0.6667, 0.3451], ["H", 0.8333, 0.0, 0.3451], ["H", 0.6667, 0.1667, 0.3451], ["H", 0.8333, 0.5, 0.3451], ["H", 0.0, 0.8333, 0.3451], ["H", 0.0, 0.3333, 0.3451], ["Si", 0.0014, 0.502, 0.9986], ["Si", 0.1739, 0.8389, 0.9998], ["Si", 0.9998, 0.9956, 0.999], ["Si", 0.1668, 0.3389, 0.9991], ["Si", 0.3361, 0.6684, 0.009], ["Si", 0.3312, 0.1713, 0.9994], ["Si", 0.5, 0.503, 0.0001], ["Si", 0.67, 0.8301, 0.9999], ["Si", 0.5039, 0.0011, 0.9995], ["Si", 0.6656, 0.3338, 0.9983], ["Si", 0.8315, 0.6654, 0.9998], ["Si", 0.8351, 0.1658, 0.998], ["C", 0.1678, 0.6684, 0.0138], ["C", 0.3378, 0.0049, 0.0133], ["C", 0.164, 0.1686, 0.0131], ["C", 0.3331, 0.5003, 0.0149], ["C", 0.5036, 0.8352, 0.0143], ["C", 0.5004, 0.3352, 0.0133], ["C", 0.6673, 0.6658, 0.0147], ["C", 0.8349, 0.0001, 0.0132], ["C", 0.6693, 0.1682, 0.0128], ["C", 0.834, 0.4994, 0.013], ["C", 0.0024, 0.8317, 0.0135], ["C", 0.9994, 0.3349, 0.0129], ["Si", 0.1656, 0.6666, 0.0563], ["Si", 0.3343, 0.0016, 0.0551], ["Si", 0.1655, 0.1668, 0.0549], ["Si", 0.3331, 0.4989, 0.0567], ["Si", 0.5016, 0.8345, 0.0564], ["Si", 0.5007, 0.3336, 0.055], ["Si", 0.6673, 0.6664, 0.0556], ["Si", 0.8341, 0.0003, 0.0549], ["Si", 0.6674, 0.1675, 0.0548], ["Si", 0.833, 0.4991, 0.0549], ["Si", 0.0003, 0.8333, 0.0552], ["Si", 0.9989, 0.3327, 0.0549], ["C", 0.1667, 0.5, 0.0694], ["C", 0.3333, 0.8333, 0.0694], ["C", 0.1667, 1.0, 0.0694], ["C", 0.3333, 0.3333, 0.0694], ["C", 0.5, 0.6667, 0.0694], ["C", 0.5, 0.1667, 0.0694], ["C", 0.6667, 0.5, 0.0694], ["C", 0.8333, 0.8333, 0.0694], ["C", 0.6667, 1.0, 0.0694], ["C", 0.8333, 0.3333, 0.0694], ["C", 0.0, 0.6667, 0.0694], ["C", 0.0, 0.1667, 0.0694], ["Si", 0.1667, 0.5, 0.1112], ["Si", 0.3333, 0.8333, 0.1112], ["Si", 0.1667, 1.0, 0.1112], ["Si", 0.3333, 0.3333, 0.1112], ["Si", 0.5, 0.6667, 0.1112], ["Si", 0.5, 0.1667, 0.1112], ["Si", 0.6667, 0.5, 0.1112], ["Si", 0.8333, 0.8333, 0.1112], ["Si", 0.6667, 1.0, 0.1112], ["Si", 0.8333, 0.3333, 0.1112], ["Si", 0.0, 0.6667, 0.1112], ["Si", 0.0, 0.1667, 0.1112], ["C", 0.1667, 0.6667, 0.1251], ["C", 0.3333, 0.0, 0.1251], ["C", 0.1667, 0.1667, 0.1251], ["C", 0.3333, 0.5, 0.1251], ["C", 0.5, 0.8333, 0.1251], ["C", 0.5, 0.3333, 0.1251], ["C", 0.6667, 0.6667, 0.1251], ["C", 0.8333, 0.0, 0.1251], ["C", 0.6667, 0.1667, 0.1251], ["C", 0.8333, 0.5, 0.1251], ["C", 0.0, 0.8333, 0.1251], ["C", 0.0, 0.3333, 0.1251], ["Si", 0.1667, 0.6667, 0.1668], ["Si", 0.3333, 0.0, 0.1668], ["Si", 0.1667, 0.1667, 0.1668], ["Si", 0.3333, 0.5, 0.1668], ["Si", 0.5, 0.8333, 0.1668], ["Si", 0.5, 0.3333, 0.1668], ["Si", 0.6667, 0.6667, 0.1668], ["Si", 0.8333, 0.0, 0.1668], ["Si", 0.6667, 0.1667, 0.1668], ["Si", 0.8333, 0.5, 0.1668], ["Si", 0.0, 0.8333, 0.1668], ["Si", 0.0, 0.3333, 0.1668], ["C", 1.0, 0.5, 0.1806], ["C", 0.1667, 0.8333, 0.1806], ["C", 0.0, 0.0, 0.1806], ["C", 0.1667, 0.3333, 0.1806], ["C", 0.3333, 0.6667, 0.1806], ["C", 0.3333, 0.1667, 0.1806], ["C", 0.5, 0.5, 0.1806], ["C", 0.6667, 0.8333, 0.1806], ["C", 0.5, 1.0, 0.1806], ["C", 0.6667, 0.3333, 0.1806], ["C", 0.8333, 0.6667, 0.1806], ["C", 0.8333, 0.1667, 0.1806], ["Si", 1.0, 0.5, 0.2224], ["Si", 0.1667, 0.8333, 0.2224], ["Si", 0.0, 0.0, 0.2224], ["Si", 0.1667, 0.3333, 0.2224], ["Si", 0.3333, 0.6667, 0.2224], ["Si", 0.3333, 0.1667, 0.2224], ["Si", 0.5, 0.5, 0.2224], ["Si", 0.6667, 0.8333, 0.2224], ["Si", 0.5, 1.0, 0.2224], ["Si", 0.6667, 0.3333, 0.2224], ["Si", 0.8333, 0.6667, 0.2224], ["Si", 0.8333, 0.1667, 0.2224], ["C", 0.1667, 0.6667, 0.2363], ["C", 0.3333, 0.0, 0.2363], ["C", 0.1667, 0.1667, 0.2363], ["C", 0.3333, 0.5, 0.2363], ["C", 0.5, 0.8333, 0.2363], ["C", 0.5, 0.3333, 0.2363], ["C", 0.6667, 0.6667, 0.2363], ["C", 0.8333, 0.0, 0.2363], ["C", 0.6667, 0.1667, 0.2363], ["C", 0.8333, 0.5, 0.2363], ["C", 0.0, 0.8333, 0.2363], ["C", 0.0, 0.3333, 0.2363], ["H", 0.1667, 0.6667, 0.2599], ["H", 0.3333, 0.0, 0.2599], ["H", 0.1667, 0.1667, 0.2599], ["H", 0.3333, 0.5, 0.2599], ["H", 0.5, 0.8333, 0.2599], ["H", 0.5, 0.3333, 0.2599], ["H", 0.6667, 0.6667, 0.2599], ["H", 0.8333, 0.0, 0.2599], ["H", 0.6667, 0.1667, 0.2599], ["H", 0.8333, 0.5, 0.2599], ["H", 0.0, 0.8333, 0.2599], ["H", 0.0, 0.3333, 0.2599], ["O", 0.386, 0.8579, 0.7935], ["Y", 0.6383, 0.242, 0.7294], ["Y", 0.6632, 0.9541, 0.9313], ["O", 0.456, 0.614, 0.7847], ["Y", 0.0944, 0.6773, 0.6754], ["La", 0.0869, 0.1644, 0.9307], ["O", 0.0008, 0.9802, 0.963], ["La", 0.3232, 0.2428, 0.7385], ["O", 0.1888, 0.8393, 0.9641], ["O", 0.8287, 0.5526, 0.7951], ["O", 0.849, 0.976, 0.6966], ["Y", 0.3205, 0.5111, 0.6708], ["O", 0.8387, 0.1649, 0.9614], ["O", 0.6558, 0.1443, 0.9073], ["O", 0.8803, 0.9858, 0.8103], ["O", 0.8505, 0.1594, 0.6419], ["O", 0.0854, 0.1779, 0.8514], ["O", 0.1813, 0.9963, 0.9028], ["O", 0.3192, 0.4563, 0.721], ["O", 0.6776, 0.3267, 0.64], ["Y", 0.0844, 0.4054, 0.7384], ["O", 0.4858, 0.509, 0.965], ["O", 0.6812, 0.6919, 0.8251], ["Y", 0.6475, 0.1387, 0.8597], ["O", 0.9763, 0.8011, 0.8492], ["O", 0.1672, 0.3343, 0.6419], ["O", 0.076, 0.3797, 0.8025], ["Y", 0.013, 0.7684, 0.9349], ["O", 0.3192, 0.4526, 0.8778], ["La", 0.3516, 0.2549, 0.8661], ["O", 0.5765, 0.3617, 0.8374], ["O", 0.6669, 0.657, 0.8914], ["La", 0.6329, 0.8809, 0.8027], ["O", 0.6542, 0.1414, 0.8059], ["O", 0.8242, 0.661, 0.9639], ["O", 0.813, 0.6338, 0.6406], ["O", 0.6037, 0.6257, 0.6915], ["O", 0.8582, 0.3694, 0.7521], ["Y", 0.2612, 0.6153, 0.799], ["Y", 0.3433, 0.8462, 0.7424], ["Y", 0.5929, 0.4248, 0.6695], ["O", 0.7852, 0.755, 0.7567], ["O", 0.3376, 0.1877, 0.6405], ["Y", 0.8423, 0.344, 0.9309], ["O", 0.5914, 0.4406, 0.7508], ["O", 0.138, 0.6941, 0.9076], ["O", 0.1759, 0.3641, 0.9634], ["O", 0.0492, 0.376, 0.9087], ["O", 0.5131, 0.9917, 0.9638], ["O", 0.3412, 0.2544, 0.7962], ["Y", 0.8478, 0.3299, 0.6688], ["O", 0.1631, 0.8432, 0.642], ["O", 0.3208, 0.6693, 0.6431], ["Y", 0.2195, 0.5723, 0.9313], ["O", 0.0944, 0.962, 0.7766], ["Y", 0.9076, 0.7907, 0.8017], ["Y", 0.9776, 0.9526, 0.7337], ["O", 0.2433, 0.6345, 0.8462], ["Y", 0.8516, 0.3572, 0.8016], ["Y", 0.815, 0.7844, 0.671], ["O", 0.6683, 0.8347, 0.6426], ["La", 0.7754, 0.5522, 0.8635], ["Y", 0.0341, 0.1414, 0.6699], ["La", 0.2045, 0.8285, 0.8677], ["Y", 0.5446, 0.6391, 0.7364], ["O", 0.8597, 0.3475, 0.8511], ["Y", 0.8387, 0.5759, 0.7411], ["O", 0.6658, 0.8229, 0.9648], ["O", 0.4089, 0.0514, 0.8508], ["Y", 0.4252, 0.0835, 0.801], ["O", 0.9635, 0.754, 0.7069], ["O", 0.8691, 0.0165, 0.9053], ["O", 0.0744, 0.4482, 0.6922], ["O", 0.986, 0.9745, 0.6405], ["O", 0.4954, 0.0005, 0.644], ["O", 0.8315, 0.5303, 0.911], ["O", 0.5273, 0.8305, 0.7273], ["Y", 0.5662, 0.4832, 0.7991], ["O", 0.4408, 0.7573, 0.9122], ["Y", 0.8835, 0.9534, 0.8622], ["Y", 0.6047, 0.9332, 0.6793], ["O", 0.6993, 0.1441, 0.6972], ["Y", 0.0966, 0.1701, 0.7995], ["Y", 0.6305, 0.5133, 0.9329], ["Y", 0.0947, 0.3933, 0.8615], ["O", 0.4331, 0.0846, 0.7521], ["O", 0.0156, 0.5174, 0.9624], ["O", 0.1683, 0.6264, 0.7558], ["O", 0.0713, 0.195, 0.7506], ["O", 0.4895, 0.3127, 0.9054], ["O", 0.4696, 0.2395, 0.6988], ["La", 0.4146, 0.0898, 0.9315], ["O", 0.9973, 0.5116, 0.64], ["O", 0.4774, 0.497, 0.6403], ["O", 0.1611, 0.0811, 0.7007], ["O", 0.3194, 0.1746, 0.9637], ["Y", 0.3255, 0.0374, 0.672], ["O", 0.773, 0.4463, 0.6996], ["Y", 0.4902, 0.6798, 0.8739], ["O", 0.2961, 0.8419, 0.6961], ["O", 0.663, 0.3353, 0.9618], ["O", 0.6491, 0.9269, 0.8535]]}, "definitions": "The barrier for holes is the channel's valence edge less the insulator's, and that for electrons is the insulator's conduction edge less the channel's. By our own rule, the glass's valence edge passes over one filled level for every 20 anions, which in oxides usually puts it 0.2 to 0.7 eV under the highest, and with nitrogen can put it further. Its conduction edge passes over up to as many empty levels that are spread over fewer than ten atoms.", "notes_on_the_results": {"caveats": ["Half or more of this design's stacks partly crystallised, so its mean barriers aren't those of a wholly amorphous insulator."]}, "run_times": ["r²SCAN and HSE06 on the channel's crystal (8 atoms): 8 s on 16 vCPUs (Intel Xeon).", "melt, quench and vibrations of the glass with PET-MAD, 6 runs (100 atoms): 1,432 to 2,539 s each on 4 vCPUs (AMD EPYC).", "r²SCAN relaxation of the glass in the DFT code, 6 runs (100 atoms): 116 to 353 s each on 16 vCPUs (AMD EPYC, Intel Xeon).", "levels of the glass in the DFT code, once with HSE06 and twice with dielectric-dependent PBE0, 6 runs (100 atoms): 245 to 661 s each on 16 vCPUs (AMD EPYC, Intel Xeon).", "melt and quench of the insulator on the channel with PET-MAD, 10 runs (270 atoms): 729 to 1,856 s each on 16 vCPUs (AMD EPYC, Intel Xeon).", "r²SCAN relaxation of the stack in the DFT code, 10 runs (366 atoms): 270 to 1,092 s each on 16 vCPUs (Intel Xeon)."]}